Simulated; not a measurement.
{"series": "Hyperfine couplings: pairs of H in oxygen vacancies in amorphous InGaZnO₄", "what_changes": "its density, by the room that its melt was given", "about": "These values are gathered from the members' own records, and the series may have further members that aren't given here. A pair of members is compared in the methods that have both. The methods disagree on it if two put it in opposite orders, each by more than any stated margin, and it's otherwise too close to tell if one is within that margin. Signs are counted likewise. A percentage is null where the mean size is within the margin. Agreement between methods doesn't show that they're right.", "quantities": [{"quantity": "the mean over a film of ¹H's isotropic coupling at an H that isn't a hydroxyl's at charge +1 (with a neutral H atom or a hole on O), in MHz", "methods_and_checks": ["Plane-wave PAW DFT in VASP 6.6.1, with the potentials In_d, Ga_d_GW, Zn, O and H, at 450 eV, in a periodic amorphous cell of about 72 metal atoms, made self-consistent at the one k-point (¼, ¼, ¼). Each run begins with a rough one in PBEsol, which in a charged cell gives a BRMIX warning, as it starts from neutral atoms. Every run is a single point at a structure that r²SCAN relaxed in our DFT code, in a cell that a learned potential had quenched. A defect's structure is a minimum from a search about one site. It needn't be the lowest there, nor its charge the stable one. The cell has one defect for about 100 O, and a uniform background cancels any charge. Its O are matched to the perfect film's by the least movement, which also names any vacant site, and a distance from the defect is from the nearest of that site and its H. r²SCAN and LAK are meta-GGAs, and HSE06 is a screened hybrid. A hyperfine coupling, as ESR or ENDOR sees it, is between the cell's one unpaired electron and a nucleus, with the atoms at rest, scalar relativity and no spin–orbit coupling. It has an isotropic (Fermi contact) part and a dipolar one, and its principal values include both. The core's polarisation is included for O, and left out for the metals. The nuclear g-factors are 5.586 for ¹H, −0.758 for ¹⁷O, 1.231 for ¹¹⁵In, 1.344 for ⁶⁹Ga and 0.350 for ⁶⁷Zn, from PySCF's table. An atom's spin is that within its own sphere, so the atoms' spins add up to less than one, and H's small sphere holds only about 37% of a neutral H atom's. The spread is the share of the atoms over which the spin lies, by the participation ratio of their spins' sizes. The pattern's standard deviation is that in field of all the ESR lines together, resolved splittings included, from the couplings of all the cell's In, Ga and H, taken as those isotopes, over all directions, at a g of 2 and in a much greater field. It isn't one line's width, and where one nucleus gives most of it, ESR may see separate lines. In, Ga and Zn count as bonded to O within 2.65, 2.35 and 2.5 Å, and to H within 2.45, 2.2 and 2.25, and H to O within 1.3. Such a form is almost never the stable one, and many sites have none. Of about 2,100, 99% lay over the mean of the two neighbouring charges in HSE06, and a neutral H atom by 1.7 to 3.2 eV. In eight small radicals in r²SCAN, each element's largest principal values were on average within 3% of those of PySCF with all electrons. In another, whose spin lies in a p orbital of O, r²SCAN's isotropic part there was 50% too large, and HSE06's 4%. At a Zn with spin in its d shell, the core's term that is left out can exceed the isotropic coupling. In six defects' cells in r²SCAN, four k-points moved the largest isotropic coupling by at most 3%, though in three the gap closed, so a larger cell, which wasn't tried, might not hold the electron so. LAK's and HSE06's values are at r²SCAN's structure, and would differ at their own. No second code has repeated a film. Against the largest principal values at ten nuclei, of interstitial Zn in ZnSe, H in CaF₂, muonium in MgO and the radicals ZnH, GaO and InO, HSE06's median miss was 5%, with eight within 30%, which passes our bars of 15% and three quarters. r²SCAN's was 5%, and LAK's 6%. But the only Ga and In among them, in GaO and InO, were 46 and 68% too small in HSE06, 30 and 44% in r²SCAN, and 10 and 12% in LAK. We found no measured coupling of a vacancy, or in a film. Sites with no such form, which can be most of them, give no value. Two sites that lead to one form count once, and a quantity is over those that have it in all its methods. The methods share their atoms, so they can agree on a difference that is only the sample's scatter."], "members": [{"member": "5.84 g/cm³, cooled at 10 K/ps", "note": "Over 10 values, with a standard error of about 103. In 6, the form relaxes to another structure in HSE06, and ionises. In 2, the form relaxes to another structure in HSE06.", "r²SCAN": 484.0, "LAK": 481.0, "HSE06": 525.0}, {"member": "4.75 g/cm³, cooled at 10 K/ps", "note": "Over 4 values, with a standard error of about 286. In 2, the form relaxes to another structure in HSE06. In 2, the form relaxes to another structure in HSE06, and ionises.", "r²SCAN": 584.0, "LAK": 581.0, "HSE06": 590.0}], "agreement": {"margin": 404.0, "all methods": {"on_each_member's_sign": {"agree": 2, "disagree": 0}, "on_each_pair's_order": {"agree": 0, "disagree": 0, "too_close_to_tell": 1}}, "LAK against r²SCAN": {"on_each_member's_sign": {"agree": 2, "disagree": 0}, "on_each_pair's_order": {"agree": 0, "disagree": 0, "too_close_to_tell": 1}, "mean_difference": -3.0, "mean_absolute_difference_as_percent_of_the_mean_size": 0.6, "mean_absolute_difference_in_changes_between_members_as_percent_of_their_mean_size": null}, "HSE06 against r²SCAN": {"on_each_member's_sign": {"agree": 2, "disagree": 0}, "on_each_pair's_order": {"agree": 0, "disagree": 0, "too_close_to_tell": 1}, "mean_difference": 23.5, "mean_absolute_difference_as_percent_of_the_mean_size": 4.4, "mean_absolute_difference_in_changes_between_members_as_percent_of_their_mean_size": null}}}]}